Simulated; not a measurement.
{"film": "Ir", "face": "Ir(111)", "precursor": "Ir(acac)3", "co_reactants": ["H2O"], "abbreviations": {"Hacac": "acetylacetone (enol), C5H8O2", "acac": "acetylacetonate, C5H7O2"}, "about": "A calculated cycle of thermal atomic layer deposition (ALD), in growth on one face of the film itself, so it says nothing of nucleation on another material. Its values are calculated, and use a measurement only where they say so. The precursor and the process may never have been tried, and volatility wasn't calculated. * marks an adsorbed species, (g) a gas and (s) a solid. Formulas show which atoms are joined, and no multiple bonds.", "caveat": "In rev-vdW-DF2's tests of this slab with Cl, CO and an adatom, a finer k-mesh than the energies' moved an energy of adsorption by up to 0.02 eV (1.0%), a wider cell (where the site was the same) by 0.05 eV (2.3%), and more held layers by 0.06 eV (2.9%), where the percentages are of those energies' mean size.", "series": ["Thermal ALD on Ir(111) with H2O, in which the metal's precursor changes", "Thermal ALD on Ir(111) from Ir(acac)3, in which the co-reactant changes", "Thermal ALD from Ir(acac)3 and H2O, in which the film or its face changes"], "conditions": "Ir(acac)3 at 10 Pa for 2 s, then H2O at 100 Pa for 10 s, each followed by 5 s in vacuum.", "method": {"slab": "The slab was cut from the crystal at rev-vdW-DF2's lattice (a = 3.859 Å), and is 11.1 Å thick, with its lowest 67% of atoms held.", "dft": "Plane-wave PAW DFT in our DFT code. Each adsorbed fragment and each step was calculated alone on a slab about 11 to 14 Å wide. Learned potentials proposed poses and paths, and rev-vdW-DF2 gave the structures and the adsorbates' harmonic vibrations. r²SCAN+rVV10, optB88-vdW and RPBE are single points on those. optB88-vdW is close kin to rev-vdW-DF2, so their agreement shows little. RPBE has no dispersion, and can leave a molecule unbound on those structures, which acts as a false barrier to its landing, so its kinetics means little for bulky precursors.", "network": "The steps were listed by rule: the loss of each ligand, the scissions of small fragments, chosen transfers of H and of ligands, and the ways to volatile products. A step outside that list may be faster. A metal complex or silane that any of our cycles doses is taken only in the pose in which it lands, even where a step makes it on the face. Some have a form that is lower by 0.2 to about 2 eV, so such a step can be far too slow. A larger ligand breaks down only by the one or two routes that a rough search with the learned potential PET-MAD found easiest, and takes H in one order. That choice matters: for one Ru precursor, adding other cycles' carbon fragments cut the growth 7 to 600 times, and the precursor's own deposition thousands of times.", "rates": "Harmonic transition-state theory, on the adsorbates' own modes less a saddle's lowest, with those under 50 cm⁻¹ raised to that, and ideal gases with their full entropy. There's no tunnelling, and equivalent paths count once. Diffusion and a molecule's landing in its adsorbed state are assumed to have no barrier. An atom joins or leaves a solid, with no barrier, as a bare adatom. On a flat face a lone one usually lies well above the solid, so the last ligand may leave more easily at a real step or island. A metal atom can also do so with one of the face's O, as at a kink, and in a further run with one halogen. Either can give etching, which may or may not be real. Where DFT's layers of a compound film's own elements, or of Al or Zn, gather into islands, atoms also pass straight between those and the solids, which can speed etching as well as growth, though a step's values are a lone adatom's. Other atoms first have to leave theirs.", "simulation": "Our own mean-field rate equations, with 15 sites a nm² and nothing fitted to measurements, ran from the clean face for up to 100 cycles. Residues can go on building up for thousands, so even a growth that isn't marked as still changing may later fall, or stop. By-products never return, one with a metal, Si or B but no C or H leaves no faster than its vapour pressure in that functional allows (where it isn't also a reactant, and the calculated solids and 100 Pa of O2 can make it up; RPBE's is often many powers of ten above the others', and can give false etching), and the face keeps its structure. In a cycle, residues stay on top and block the face, and a solid that their chemical potentials favour is only noted. The precursor was also run by itself, on the steps that all its cycles on this face share, and once more with its metal's carbides, nitrides, oxides and phosphides free to grow and one atomic layer of the film within reach. Any carbon of its own can also become graphite, with no barrier, in a third such run, and in no other. In those three its own O, and its N except on a nitride, are crowded as its other fragments are. No other solid has a surface of its own, so the model can miss the growth of an oxide that ends a real window. The cycles ended sooner only where they repeated exactly, or were very slow to integrate. Any others are marked as still changing if their deposit varied by over 5% plus 0.005 atoms a nm² in the last 30, unless they swing. A swing's mean can depend on the time steps. Bare foreign adatoms that are under 1e-20 a site name no solid, unless the face also holds islands of them, or bare carbon chains.", "crowding": "A fragment's binding weakens as in DFT's layers of it, or of one with the same two or more atoms other than H, and steeply beyond the densest, which a small cell can make too sharp for a large ligand. Any other, and NH3, is raised by the layer's spreading pressure times its van der Waals footprint, and if it's volatile by at most its binding. Any attraction in DFT's layers is left out, unless single atoms gather into islands. A gas with a calculated vapour pressure counts as volatile above 1e-4 Pa, a sharp switch that can itself start or stop the growth. Only this cycle's own layers lend their curves, so another cycle on this face may crowd the same fragment differently. A molecule that may lie on top of the layer takes almost no room, so one that evaporates slowly can pile up past a layer. A metal complex's saddle is raised as its reactants are, and any other by the mean of its two sides. There are no hydrogen bonds between unlike species, so NH3 and H2O are hindered too much. In 5678 of our rev-vdW-DF2 calculations of a fragment or a saddle in a layer of another, made after this rule was chosen, the mean rise was 0.52 eV, and 0.80 eV by this rule, whose mean error was 0.50 eV (77% of the rises' mean size). 40% of those layers were of O, CO, Cl or F, and 75% on pure metals. A full layer can jam, since a step's products need their whole size in it, which can give a false lack of growth. Growth can be very sensitive to those sizes: making one residue 7% smaller cut one cycle's a hundredfold, and giving fragments that differ only in H their own sizes, in place of one, moved some onsets by over 200 K, in several functionals alike. The model also assumes that H crowds only H, that bare metal atoms crowd only each other, that a co-reactant's own O, N, halogen, Si, B, Al or Zn species crowd only each other (but for O beside a halide or oxide precursor), and that all the rest crowd each other. In DFT's layers those groups do crowd each other. The assumption stands in for a real layer's defects and for reactions on top of it, so the groups' amounts can add up to more than a real face holds. One further run has a single group. Where a layer was calculated in two cells, and its lone fragment binds more strongly in the wider one than in the narrower, that gain is left out, as is any smaller repulsion."}, "checks_against_measurements": ["This model missed our pass mark against published processes (70% of each outcome right, and temperatures within 50 K, better than guessing their median and 75% in order). So did an earlier version, whose cases guided its changes. It ran at its own doses, on flat faces, and is fitted to no case, but wasn't built blind to any. Growth counted, self-limited or not, at any temperature that the paper tried, unless one foreign solid stayed favoured. The figures are rev-vdW-DF2's. Its new cases are too few for a pass. Of 6 processes that grew the metal, it grew it in 3, but all of those are just old cases with one more dose. In 6 that grew an oxide or a nitride, it grew no metal, but nothing else either. For 7 precursors, its temperatures of decomposition were a mean 219 K from the published ones (42% of the absolute temperature; +162 K with its sign), or 120 K (23%; +40 K) if their carbon can become graphite, against 85 K for guessing their median. Many of the published ones are only upper bounds, and one is disputed. On the old cases, which are no test of the changes, it grew the metal in 19 of the 24 that did (RPBE in 4, and rev-vdW-DF2 in 2 if every adsorbate crowds every other), and wrongly in 3 of the 11 that didn't. It was off by 78 K (16%; +58 K) in 18 lowest reported temperatures of growth, against 47 K for guessing, and by 267 K (50%; +255 K) in 8 of decomposition, or 126 K (24%; +37 K) with graphite, against 86 K. Temperatures outside 50 to 650 °C count as those ends, and without graphite 9 of the 15 precursors didn't decompose below 650 °C. Most of the processes that grew the metal burn the ligands of Ru, Rh or Ir, and none confirms the model's growth from a chloride, or of a silicide or an aluminide.", "Against the tabulated enthalpies of 26 whole reactions of 12 precursors (halides, carbonyls and RuO₄), for each molecule of precursor, the mean absolute error was 1.57 eV (47% of the mean size) in rev-vdW-DF2, 1.59 (47%) in r²SCAN+rVV10, 1.94 (57%) in optB88-vdW and 1.76 (52%) in RPBE. Every one was too far uphill in every method, so the methods' spread doesn't show this error. VASP repeated three of them in all but RPBE, and was a further 0.05 to 0.36 eV uphill (2% to 13% of the error). In rev-vdW-DF2, 93 differences between them of over 0.3 eV (5.1 on average) were 15% off, and 95% had the right sign. So rev-vdW-DF2 missed our pass mark (0.5 eV and 15%). For 3 that burn two precursors' ligands, the mean absolute error was 5.53 eV (8.9% of the mean size) in rev-vdW-DF2, 4.46 (7.1%) in r²SCAN+rVV10, 5.67 (9.1%) in optB88-vdW and 4.88 (7.8%) in RPBE. So rev-vdW-DF2 missed our pass mark (the same).", "Against 15 barriers of small molecules on Ru, Rh, Ir and NiAl, derived from measurements (three are those of functionals that match molecular beams, one of them RPBE), the mean absolute error was 0.41 eV (46% of the mean size) in rev-vdW-DF2, 0.50 (55%) in r²SCAN+rVV10, 0.35 (39%) in optB88-vdW and 0.16 (18%) in RPBE. On average rev-vdW-DF2 put the 7 from the gas 0.56 eV (77%) too low, the 5 splittings on the surface 0.29 eV (31%) too low and the 3 recombinations 0.28 eV (22%) too high. In rev-vdW-DF2, 29 differences between them of over 0.2 eV (0.87 on average) were 58% off, and 86% had the right sign. So rev-vdW-DF2 missed our pass mark (0.2 eV and 25%, with differences under 50% off and 85% right in sign). RPBE met it. Trends between faces are barely tested. No measured case had a halogen, a precursor or a large ligand, or was on Mo or a silicide.", "Against 9 binding energies of H, O and small molecules on Ru, Rh and Ir, derived from measurements, the mean absolute error was 0.33 eV (29% of the mean size) in rev-vdW-DF2, 0.49 (43%) in r²SCAN+rVV10, 0.33 (29%) in optB88-vdW and 0.29 (25%) in RPBE. In rev-vdW-DF2, all of them were too strong. RPBE's error is mostly that of NH₃ and two alkanes, which it binds too weakly or not at all. In rev-vdW-DF2, 7 differences between them of over 0.2 eV (0.61 on average) were 25% off, and 100% had the right sign. So rev-vdW-DF2 missed our pass mark (0.2 eV and 25%, with differences under 50% off and 85% right in sign). Trends between faces are barely tested. No measured case had a halogen, a precursor or a large ligand, or was on Mo or a compound."], "this_network": {"fragments": 51, "steps": {"with a saddle": 78, "with an estimated top": 3}, "layers": 11}, "how_steps_are_given": "Each functional's list is the reaction energy and the barrier (electronic, in eV), and log10 of the rate constant per second at 200, 300 and 400 °C. All are for the bare face, and count from reactants that lie apart, so crowding changes them. A rate is the constant times each reactant's coverage, and a landing's is for one site at its dose's pressure. The bonds and the prefactor are rev-vdW-DF2's, and the prefactor goes with the electronic barrier at 300 °C. The lists of fastest steps rank only scissions, chosen transfers and desorption, and not additions or most other reverse steps, which may be faster.", "cycle": {"simulation": "rev-vdW-DF2's at 325 °C", "outcome": "self-limited growth", "its last cycle's balance for each Ir atom, to two figures, without traces but with side reactions, which an endless supply of gas can make huge": "Ir(acac)3(g) + 23 H2O(g) → Ir(s) + 14 CO2(g) + 0.58 CO(g) + 34 H2(g)", "route": "One closed route along that cycle's net flows, for one unit of Ir. Others run beside it, so its net reaction needn't be the balance.", "net": {"reaction": "Ir(acac)3(g) + 24 H2O(g) → Ir(s) + 15 CO2(g) + 69/2 H2(g)", "electronic energy, and free energy at 200, 300 and 400 °C with each gas at 1 bar, in eV": {"rev-vdW-DF2": [12.47, -7.05, -9.79, -12.63], "r²SCAN+rVV10": [15.55, -3.97, -6.71, -9.55], "optB88-vdW": [11.4, -8.12, -10.86, -13.7], "RPBE": [10.07, -9.45, -12.19, -15.03]}, "agreement": "The functionals agree on the sign at 300 °C, where they differ by up to 5.48 eV, or 55% of its mean size.", "by_other_methods": {"about": "Enthalpy at 298 K, partly from measurement. The gases and the solid's free atoms are in each method, in Gaussians, with rev-vdW-DF2's vibrations. The atoms condense by their elements' measured enthalpies of sublimation (CRC Handbook, 2000), and a compound forms from its elements in rev-vdW-DF2. It has no spin–orbit coupling, whose lowering of a heavy atom would put deposition further downhill. No rate or simulation uses it. Against the tabulated enthalpies of 12 reductions of gaseous halides and oxides by H₂, the mean absolute error was 0.46 eV (20% of the mean size) in ωB97M-V, 0.55 (23%) in ωB97M(2) and 0.35 (15%) in CCSD(T). So ωB97M-V missed our pass mark (0.5 eV and 15%). On the 26 reactions by which the slabs' methods were checked, the mean absolute error was 0.72 eV (21% of the mean size) in ωB97M-V, 0.85 (25%) in ωB97M(2) and 0.32 (9.4%) in CCSD(T). On the 3 that burn ligands, the mean absolute error was 1.68 eV (2.7% of the mean size) in ωB97M-V, 1.68 (2.7%) in ωB97M(2) and 0.32 (2.1%) in CCSD(T) (on the 1 that gave a value). No scored case had Rh or Ir.", "enthalpy_at_25_°C_eV": {"ωB97M-V": 11.09, "ωB97M(2)": 10.5}}}, "doses": [{"dose": "Ir(acac)3", "sum": "Ir(acac)3(g) + 6 O* → Ir(s) + 6 CO2(g) + 15/2 H2(g) + 6 CH* + 3 C*", "steps": [{"step": "Ir(acac)3(g) → Ir(acac)3*", "rev-vdW-DF2": [-2.22, 0.0, 3.6, 3.5, 3.5], "r²SCAN+rVV10": [-3.06, 0.0, 3.6, 3.5, 3.5], "optB88-vdW": [-2.22, 0.0, 3.6, 3.5, 3.5], "RPBE": [1.53, 1.53, -22.2, -19.4, -17.3]}, {"step": "Ir(acac)3* → Ir(CH3C(O)CC(CH3)O)(acac)2* + H*", "rev-vdW-DF2": [-0.91, 0.5, 9.5, 10.2, 10.7], "r²SCAN+rVV10": [-1.14, 0.5, 9.6, 10.3, 10.8], "optB88-vdW": [-0.9, 0.57, 8.8, 9.6, 10.2], "RPBE": [0.07, 0.55, 9.0, 9.8, 10.4], "bonds_at_the_saddle": "C–H 1.54 Å", "log10_prefactor": 14.6}, {"step": "Ir(CH3C(O)CC(CH3)O)(acac)2* → Ir(acac)2* + CH3C(O)CC(CH3)O*", "rev-vdW-DF2": [-0.49, 0.66, 6.4, 7.6, 8.5], "r²SCAN+rVV10": [-0.49, 0.75, 5.4, 6.8, 7.8], "optB88-vdW": [-0.45, 0.67, 6.3, 7.6, 8.4], "RPBE": [-1.0, 0.49, 8.2, 9.1, 9.8], "bonds_at_the_saddle": "Ir–O 3.27 Å", "log10_prefactor": 13.4}, {"step": "Ir(acac)2* → Ir(CH3C(O)CC(CH3)O)(acac)* + H*", "rev-vdW-DF2": [-0.8, 0.57, 8.1, 8.8, 9.3], "r²SCAN+rVV10": [-0.83, 0.56, 8.3, 8.9, 9.4], "optB88-vdW": [-0.54, 0.87, 5.0, 6.2, 7.1], "RPBE": [-0.56, 1.08, 2.8, 4.4, 5.5], "bonds_at_the_saddle": "C–H 1.50 Å", "log10_prefactor": 13.9}, {"step": "Ir(CH3C(O)CC(CH3)O)(acac)* → Ir(acac)* + CH3C(O)CC(CH3)O*", "rev-vdW-DF2": [0.24, 0.96, 4.0, 5.8, 7.1], "r²SCAN+rVV10": [0.2, 0.96, 4.0, 5.8, 7.1], "optB88-vdW": [0.21, 0.89, 4.7, 6.5, 7.6], "RPBE": [-0.28, 0.7, 6.8, 8.2, 9.1], "bonds_at_the_saddle": "Ir–O 2.69 Å", "log10_prefactor": 14.3}, {"step": "Ir(acac)* → Ir(CH3C(O)CC(CH3)O)* + H*", "rev-vdW-DF2": [-0.18, 0.9, 5.1, 6.5, 7.6], "r²SCAN+rVV10": [-0.25, 0.91, 4.9, 6.4, 7.5], "optB88-vdW": [-0.1, 0.95, 4.4, 6.0, 7.2], "RPBE": [0.08, 1.09, 3.0, 4.9, 6.1], "bonds_at_the_saddle": "C–H 1.50 Å", "log10_prefactor": 14.4}, {"step": "Ir(CH3C(O)CC(CH3)O)* → Ir* + CH3C(O)CC(CH3)O*", "rev-vdW-DF2": [0.32, 0.93, 3.7, 5.5, 6.7], "r²SCAN+rVV10": [0.33, 0.97, 3.3, 5.1, 6.4], "optB88-vdW": [0.27, 0.83, 4.8, 6.3, 7.4], "RPBE": [0.18, 0.78, 5.3, 6.7, 7.8], "bonds_at_the_saddle": "Ir–O 2.68 Å", "log10_prefactor": 13.6}, {"step": "CH3C(O)CC(CH3)O* → CH3C(C)O* + CH3CO*", "times": "3", "rev-vdW-DF2": [-0.19, 0.73, 5.0, 6.3, 7.1], "r²SCAN+rVV10": [-0.17, 0.74, 4.9, 6.2, 7.1], "optB88-vdW": [-0.17, 0.83, 4.0, 5.4, 6.4], "RPBE": [-0.48, 0.88, 3.5, 5.0, 6.0], "bonds_at_the_saddle": "C–C 1.90 Å", "log10_prefactor": 12.7}, {"step": "CH3C(C)O* → CH3CO* + C*", "times": "3", "rev-vdW-DF2": [-0.16, 0.63, 5.1, 6.3, 7.0], "r²SCAN+rVV10": [-0.36, 0.52, 6.3, 7.2, 7.8], "optB88-vdW": [-0.11, 0.71, 4.3, 5.6, 6.5], "RPBE": [0.12, 0.95, 1.7, 3.4, 4.6], "bonds_at_the_saddle": "C–C 1.96 Å", "log10_prefactor": 11.8}, {"step": "CH3CO* → CH2CO* + H*", "times": "6", "rev-vdW-DF2": [0.23, 0.95, 3.2, 4.7, 5.8], "r²SCAN+rVV10": [0.11, 0.88, 3.9, 5.4, 6.4], "optB88-vdW": [0.33, 1.08, 1.8, 3.5, 4.8], "RPBE": [0.49, 1.19, 0.6, 2.6, 4.0], "bonds_at_the_saddle": "C–H 1.48 Å", "log10_prefactor": 13.1}, {"step": "CH2CO* → CHCO* + H*", "times": "6", "rev-vdW-DF2": [-0.23, 0.38, 10.8, 11.3, 11.7], "r²SCAN+rVV10": [-0.17, 0.45, 10.1, 10.7, 11.2], "optB88-vdW": [-0.22, 0.42, 10.3, 10.9, 11.4], "RPBE": [-0.35, 0.26, 12.1, 12.4, 12.6], "bonds_at_the_saddle": "C–H 1.43 Å", "log10_prefactor": 14.7}, {"step": "CHCO* → CO* + CH*", "times": "6", "rev-vdW-DF2": [-1.31, 0.41, 9.4, 10.1, 10.6], "r²SCAN+rVV10": [-1.49, 0.37, 9.9, 10.5, 10.9], "optB88-vdW": [-1.3, 0.44, 9.2, 9.9, 10.4], "RPBE": [-1.37, 0.39, 9.6, 10.3, 10.8], "bonds_at_the_saddle": "C–C 1.66 Å", "log10_prefactor": 13.7}, {"step": "CO* + O* → CO2*", "times": "6", "rev-vdW-DF2": [0.8, 1.28, -0.9, 1.5, 3.2], "r²SCAN+rVV10": [0.99, 1.42, -2.3, 0.4, 2.2], "optB88-vdW": [0.75, 1.3, -1.0, 1.4, 3.0], "RPBE": [0.36, 1.35, -1.5, 1.0, 2.7], "bonds_at_the_saddle": "O–C 1.76 Å", "log10_prefactor": 12.8}, {"step": "CO2* → CO2(g)", "times": "6", "rev-vdW-DF2": [0.17, 0.17, 12.3, 12.5, 12.6], "r²SCAN+rVV10": [0.26, 0.26, 11.4, 11.7, 11.9], "optB88-vdW": [0.22, 0.22, 11.8, 12.0, 12.2], "RPBE": [-0.1, 0.0, 13.0, 13.1, 13.1], "log10_prefactor": 14.0}, {"step": "2 H* → H2*", "times": "15/2", "rev-vdW-DF2": [0.96, 1.01, 4.0, 6.0, 7.3], "r²SCAN+rVV10": [1.18, 1.19, 2.2, 4.4, 6.0], "optB88-vdW": [0.88, 0.95, 4.7, 6.5, 7.8], "RPBE": [0.77, 0.93, 4.9, 6.7, 7.9], "bonds_at_the_saddle": "H–H 0.76 Å", "log10_prefactor": 14.9}, {"step": "H2* → H2(g)", "times": "15/2", "rev-vdW-DF2": [0.05, 0.05, 11.1, 11.0, 11.0], "r²SCAN+rVV10": [0.06, 0.06, 11.0, 10.9, 10.9], "optB88-vdW": [0.06, 0.06, 11.0, 10.9, 10.9], "RPBE": [-0.02, 0.0, 11.8, 11.6, 11.5], "log10_prefactor": 11.4}, {"step": "Ir* → Ir(s)", "reaction_energy_eV": {"rev-vdW-DF2": -1.83, "r²SCAN+rVV10": -1.93, "optB88-vdW": -1.73, "RPBE": -1.72}}]}, {"dose": "H2O", "sum": "24 H2O(g) + 6 CH* + 3 C* → 9 CO2(g) + 27 H2(g) + 6 O*", "steps": [{"step": "H2O(g) → H2O*", "times": "24", "rev-vdW-DF2": [-0.53, 0.0, 5.3, 5.2, 5.2], "r²SCAN+rVV10": [-0.7, 0.0, 5.3, 5.2, 5.2], "optB88-vdW": [-0.52, 0.0, 5.3, 5.2, 5.2], "RPBE": [-0.08, 0.0, 3.5, 3.5, 3.6]}, {"step": "H2O* → OH* + H*", "times": "24", "rev-vdW-DF2": [0.23, 0.79, 5.2, 6.3, 7.1], "r²SCAN+rVV10": [0.18, 0.86, 4.5, 5.7, 6.6], "optB88-vdW": [0.23, 0.81, 5.0, 6.2, 7.0], "RPBE": [0.38, 0.87, 4.4, 5.7, 6.6], "bonds_at_the_saddle": "O–H 1.48 Å", "log10_prefactor": 13.3}, {"step": "CH* + OH* → CHOH*", "times": "6", "rev-vdW-DF2": [0.32, 0.92, 3.3, 5.1, 6.3], "r²SCAN+rVV10": [0.46, 1.02, 2.3, 4.2, 5.5], "optB88-vdW": [0.25, 0.87, 3.8, 5.5, 6.6], "RPBE": [0.06, 0.84, 4.1, 5.7, 6.8], "bonds_at_the_saddle": "C–O 2.06 Å", "log10_prefactor": 13.1}, {"step": "CHOH* → HCO* + H*", "times": "6", "rev-vdW-DF2": [-0.3, 0.39, 10.2, 10.6, 11.0], "r²SCAN+rVV10": [-0.4, 0.44, 9.7, 10.2, 10.6], "optB88-vdW": [-0.29, 0.4, 10.1, 10.6, 10.9], "RPBE": [-0.14, 0.45, 9.6, 10.1, 10.5], "bonds_at_the_saddle": "O–H 1.40 Å", "log10_prefactor": 14.1}, {"step": "HCO* → CO* + H*", "times": "6", "rev-vdW-DF2": [-1.07, 0.51, 8.8, 9.6, 10.2], "r²SCAN+rVV10": [-1.16, 0.61, 7.7, 8.8, 9.5], "optB88-vdW": [-1.07, 0.5, 8.9, 9.7, 10.3], "RPBE": [-1.24, 0.36, 10.4, 10.9, 11.3], "bonds_at_the_saddle": "C–H 1.18 Å", "log10_prefactor": 14.1}, {"step": "OH* + C* → COH*", "times": "3", "rev-vdW-DF2": [-0.81, 0.9, 3.6, 5.3, 6.5], "r²SCAN+rVV10": [-0.68, 1.03, 2.3, 4.2, 5.5], "optB88-vdW": [-0.81, 0.89, 3.7, 5.4, 6.6], "RPBE": [-1.01, 0.8, 4.7, 6.2, 7.2], "bonds_at_the_saddle": "C–O 2.12 Å", "log10_prefactor": 13.2}, {"step": "COH* → CO* + H*", "times": "3", "rev-vdW-DF2": [-0.7, 1.08, 2.9, 4.6, 5.8], "r²SCAN+rVV10": [-0.79, 1.15, 2.1, 4.0, 5.3], "optB88-vdW": [-0.8, 1.11, 2.5, 4.3, 5.6], "RPBE": [-0.86, 1.13, 2.3, 4.1, 5.4], "bonds_at_the_saddle": "O–H 1.33 Å", "log10_prefactor": 14.1}, {"step": "OH* → H* + O*", "times": "15", "rev-vdW-DF2": [-0.26, 0.92, 4.7, 6.2, 7.2], "r²SCAN+rVV10": [-0.29, 1.03, 3.5, 5.2, 6.4], "optB88-vdW": [-0.25, 0.96, 4.4, 5.9, 7.0], "RPBE": [-0.2, 0.97, 4.2, 5.8, 6.8], "bonds_at_the_saddle": "O–H 1.43 Å", "log10_prefactor": 14.3}, {"step": "CO* + O* → CO2*", "times": "9", "values": "as above"}, {"step": "CO2* → CO2(g)", "times": "9", "values": "as above"}, {"step": "2 H* → H2*", "times": "27", "values": "as above"}, {"step": "H2* → H2(g)", "times": "27", "values": "as above"}]}]}, "competing_reactions": {"fastest_steps_of_each_reactant_and_ligand": {"Ir(acac)3*": [{"step": "Ir(acac)3* → Ir(CH3C(O)CC(CH3)O)(acac)2* + H*", "values": "as above"}, {"step": "Ir(acac)3* → Ir(acac)3(g)", "rev-vdW-DF2": [2.22, 2.22, -1.2, 3.0, 5.9], "r²SCAN+rVV10": [3.06, 3.06, -10.1, -4.4, -0.3], "optB88-vdW": [2.22, 2.22, -1.2, 3.0, 5.9], "RPBE": [-1.53, 0.0, 13.0, 13.1, 13.1], "log10_prefactor": 22.5}, {"step": "Ir(acac)3* + H* → Ir(acac)2* + Hacac*", "note": "Its top isn't a converged saddle, but is held where a learned potential's was.", "rev-vdW-DF2": [-0.9, -0.5, 2.1, 3.9], "r²SCAN+rVV10": [-1.02, -0.5, 2.0, 3.8], "optB88-vdW": [-0.87, 1.56, -1.8, 1.0, 2.9], "RPBE": [-0.32, 2.11, -7.6, -3.8, -1.2], "log10_prefactor": 14.7}], "H2O*": [{"step": "H2O* → H2O(g)", "rev-vdW-DF2": [0.53, 0.53, 10.0, 10.8, 11.3], "r²SCAN+rVV10": [0.7, 0.7, 8.2, 9.3, 10.1], "optB88-vdW": [0.52, 0.52, 10.1, 10.9, 11.4], "RPBE": [0.08, 0.08, 13.0, 13.1, 13.1], "log10_prefactor": 15.5}, {"step": "acac* + H2O* → Hacac* + OH*", "rev-vdW-DF2": [0.34, 0.34, 8.0, 8.7, 9.2], "r²SCAN+rVV10": [0.3, 0.3, 8.5, 9.1, 9.5], "optB88-vdW": [0.35, 0.35, 7.9, 8.6, 9.1], "RPBE": [0.52, 0.52, 6.1, 7.1, 7.8], "bonds_at_the_saddle": "O–H 1.35 Å, O–H 1.13 Å", "log10_prefactor": 11.7}, {"step": "H2O* + O* → 2 OH*", "rev-vdW-DF2": [0.49, 0.49, 6.8, 7.7, 8.4], "r²SCAN+rVV10": [0.47, 0.47, 7.0, 7.9, 8.5], "optB88-vdW": [0.48, 0.48, 6.8, 7.8, 8.4], "RPBE": [0.58, 0.58, 5.8, 6.9, 7.7], "bonds_at_the_saddle": "O–H 1.23 Å, H–O 1.20 Å", "log10_prefactor": 12.0}], "acac*": [{"step": "acac* → CH3C(O)CC(CH3)O* + H*", "rev-vdW-DF2": [-0.39, 0.5, 9.4, 10.2, 10.7], "r²SCAN+rVV10": [-0.48, 0.52, 9.2, 10.0, 10.5], "optB88-vdW": [-0.36, 0.51, 9.2, 10.0, 10.6], "RPBE": [-0.46, 0.32, 11.2, 11.7, 12.0], "bonds_at_the_saddle": "C–H 1.48 Å", "log10_prefactor": 14.5}, {"step": "acac* → CH3C(CH)O* + CH3CO*", "rev-vdW-DF2": [-0.71, 0.39, 9.1, 9.8, 10.3], "r²SCAN+rVV10": [-0.8, 0.41, 9.0, 9.7, 10.2], "optB88-vdW": [-0.7, 0.37, 9.3, 10.0, 10.4], "RPBE": [-0.94, 0.36, 9.5, 10.1, 10.6], "bonds_at_the_saddle": "C–C 2.10 Å", "log10_prefactor": 13.2}, {"step": "acac* + H2O* → Hacac* + OH*", "values": "as above"}]}, "the_precursor_alone": {"about": "One dose and purge of the precursor on the clean face at 400 °C, in rev-vdW-DF2's simulation.", "gases_given_off_less_taken_up_per_nm2": {"H2(g)": 4.9, "CO(g)": 2.9, "Ir(acac)3(g)": -0.48}, "left_on_each_nm2": {"C*": 4.0, "CH*": 0.16}, "one_of_its_routes": "Ir(acac)3(g) → Ir(s) + 6 CO(g) + 21/2 H2(g) + 9 C*", "steps": [{"step": "Ir(acac)3(g) → Ir(acac)3*", "values": "as above"}, {"step": "Ir(acac)3* → Ir(CH3C(O)CC(CH3)O)(acac)2* + H*", "values": "as above"}, {"step": "Ir(CH3C(O)CC(CH3)O)(acac)2* → Ir(acac)2* + CH3C(O)CC(CH3)O*", "values": "as above"}, {"step": "Ir(acac)2* → Ir(CH3C(O)CC(CH3)O)(acac)* + H*", "values": "as above"}, {"step": "Ir(CH3C(O)CC(CH3)O)(acac)* → Ir(acac)* + CH3C(O)CC(CH3)O*", "values": "as above"}, {"step": "Ir(acac)* → Ir(CH3C(O)CC(CH3)O)* + H*", "values": "as above"}, {"step": "Ir(CH3C(O)CC(CH3)O)* → Ir* + CH3C(O)CC(CH3)O*", "values": "as above"}, {"step": "CH3C(O)CC(CH3)O* → CH3C(C)O* + CH3CO*", "times": "3", "values": "as above"}, {"step": "CH3C(C)O* → CH3CO* + C*", "times": "3", "values": "as above"}, {"step": "CH3CO* → CH2CO* + H*", "times": "6", "values": "as above"}, {"step": "CH2CO* → CHCO* + H*", "times": "6", "values": "as above"}, {"step": "CHCO* → CO* + CH*", "times": "6", "values": "as above"}, {"step": "CO* → CO(g)", "times": "6", "rev-vdW-DF2": [2.18, 2.18, -6.5, -2.7, 0.0], "r²SCAN+rVV10": [2.43, 2.43, -9.2, -4.8, -1.8], "optB88-vdW": [2.13, 2.13, -6.0, -2.3, 0.4], "RPBE": [1.8, 1.8, -2.5, 0.7, 2.9], "log10_prefactor": 16.5}, {"step": "CH* → C* + H*", "times": "6", "rev-vdW-DF2": [0.47, 1.1, 2.6, 4.5, 5.8], "r²SCAN+rVV10": [0.37, 1.05, 3.2, 4.9, 6.2], "optB88-vdW": [0.5, 1.17, 1.9, 3.9, 5.3], "RPBE": [0.54, 1.17, 1.9, 3.9, 5.3], "bonds_at_the_saddle": "C–H 1.53 Å", "log10_prefactor": 14.2}, {"step": "2 H* → H2*", "times": "21/2", "values": "as above"}, {"step": "H2* → H2(g)", "times": "21/2", "values": "as above"}, {"step": "Ir* → Ir(s)", "values": "as above"}]}, "by_thermodynamics": {"about": "Each reactant's most favourable overall reaction by itself or with the film, whatever its rate, among the calculated solids and this network's gases, by rev-vdW-DF2's free energy at 300 °C.", "Ir(acac)3": {"reaction": "Ir(acac)3(g) → Ir(s) + 27/4 C(s) + 3 CO2(g) + 21/4 CH4(g)", "electronic energy, and free energy at 200, 300 and 400 °C with each gas at 1 bar, in eV": {"rev-vdW-DF2": [-4.68, -9.81, -10.78, -11.72], "r²SCAN+rVV10": [-4.52, -9.65, -10.61, -11.55], "optB88-vdW": [-4.56, -9.69, -10.65, -11.59], "RPBE": [-5.51, -10.64, -11.61, -12.55]}, "agreement": "The functionals agree on the sign at 300 °C, where they differ by up to 1.00 eV, or 9% of its mean size."}, "H2O": "none"}, "decomposition_in_the_gas": {"method": "Single points in Gaussian bases in our DFT code, on PBE0-D3(BJ) structures, for the single steps that a search with the learned potential OrbMol-v2 found likeliest. Saddles have transition-state theory's rates, and bonds that break without one a ceiling, from rejoining at every collision. The rates are for 10 Pa of the vapour in 100 Pa of N2, and are forward ones alone, so less is lost where the products rejoin. Surfaces, chains and routes of several steps aren't counted, and can be far faster. Against 5 measured rates of silanes' and aluminium alkyls' eliminations at high pressure, the rates were off by a mean factor of 18.1 in ωB97M-V, 19.8 in PBE0-D3(BJ) and 86.0 in r²SCAN-D4. As free-energy barriers, in ωB97M-V, 8 differences between them of over 0.2 eV (0.68 on average) were 29% off, and 100% had the right sign. So ωB97M-V missed our pass mark (tenfold, with differences under 50% off and 85% right in sign). No transition metal's rate was checked, nor the slowing at low pressure. These rates aren't in the simulation.", "Ir(acac)3": {"fastest_at_400_°C": "Ir(acac)3 → Ir(acac)2 + acac", "log10 of a ceiling on the calculated channels' forward rate per second at 200, 300 and 400 °C": {"ωB97M-V": [-12.3, -6.2, -2.0], "PBE0-D3(BJ)": [-11.5, -5.6, -1.4], "r²SCAN-D4": [-12.6, -6.5, -2.2], "ωB97M(2)": [-14.3, -7.9, -3.4]}}, "H2O": {"fastest_at_400_°C": "H2O → OH + H", "log10 of a ceiling on the calculated channels' forward rate per second at 200, 300 and 400 °C": {"ωB97M-V": [-45.4, -36.0, -29.4], "PBE0-D3(BJ)": [-44.1, -35.0, -28.5], "r²SCAN-D4": [-44.1, -34.9, -28.5], "ωB97M(2)": [-45.7, -36.3, -29.6], "CCSD(T)": [-45.7, -36.3, -29.6]}}}}, "simulated_growth": {"about": "Simulated every 25 °C. Growth is the metal's atoms a nm² in the last cycle, and counts from 0.15. It's unlimited, as in chemical vapour deposition, if it's over 30 or if a dose of the precursor by itself still deposits over a quarter as much after 200 to 1,900 s of it, on the shared steps, which lack any traps or routes that this cycle's add. That deposit may then still be changing, by tenfold or more. What one reactant deposits otherwise is named at about that share, and etching is a net loss of the metal. Such rates assume an endless supply of gas. Self-limited growth needn't be saturated, since the cycle may clear the residues that stop a reactant by itself. A window is where growth is self-limited, the metal's share of the deposit is within 9 at.% of the film's, the precursor doesn't go on depositing with its residues, and no foreign solid is named. One is named only if it's favoured at the end of every dose (in unlimited growth, of the precursor's), among the elements and the incomplete set of compounds, nearly all binary, that were calculated. The face also has to hold over one atom a nm² of each of its foreign elements, even if only in whole ligands, so a solid may be favoured within a window too. Of several, the one that gains most for each of its atoms is named, though another may be more stable. Where the cycles swing, and no solid passes that test in all of them, one that passes it in over half of them is named. All four functionals put every checked deposition from a halide, a carbonyl or RuO4 too far uphill, by about half of its enthalpy's mean size, so a lack of growth, or etching, may be false even where they agree.", "doubt": "The precursor's carbon has no sink in the model's main runs, so any that stays shuts the face, and limits the growth by assumption. A lack of deposition by the precursor alone, or a window's upper end, is therefore no sign that it's stable. In the other limit, if its carbon can also become graphite with no barrier, which may be too easy, the precursor alone first goes on depositing at 225 °C in rev-vdW-DF2. Only bare C atoms and chains become graphite, so any other fragments can jam the face, and delay that by over 100 K.", "rev-vdW-DF2": {"outcomes": {"50 to 125 °C": "no growth of Ir, with solid C favoured", "150 to 200 °C": "self-limited growth, with solid C favoured", "225 to 650 °C": "self-limited growth"}, "°C": [100, 150, 200, 250, 300, 350, 400], "Ir in a cycle": [0.017, 0.17, 0.58, 0.8, 0.67, 0.62, 0.61], "Ir from the precursor alone, with no sink for its carbon": [0, 0, 0, 0, 0, 0, 0], "Ir from the precursor alone, if its residues can form solids, and its carbon graphite, with no barrier": [0, 0, 0.04, 0.46, 3.3, 21, 100], "C left in broken ligands by its first dose": [14, 13, 11, 7.3, 5.6, 4.8, 4.3], "at_125_°C_where_the_cycles_give_no_growth": {"left_on_each_nm2": {"CH*": 6.0, "O*": 3.7, "CO*": 0.92}, "most_limiting_step": "CH* + OH* → CHOH*, in the dose and purge of H2O. Its barrier on the bare face is 0.92 eV. Made ten times faster both ways, it raises the growth a few cycles later from 0.061 to 0.13, the most of 25 tried that pile up no residue. Over the last 20 of 200 more cycles the mean growth is 0.13 with that haste, and 0.061 without."}}, "r²SCAN+rVV10": {"outcomes": {"50 to 150 °C": "no growth of Ir, with solid C favoured", "175 to 200 °C": "self-limited growth, with solid C favoured", "225 to 650 °C": "self-limited growth"}, "°C": [100, 150, 200, 250, 300, 350, 400], "Ir in a cycle": [0.012, 0.11, 0.57, 0.87, 0.9, 0.87, 0.81], "Ir from the precursor alone, with no sink for its carbon": [0, 0, 0, 0, 0, 0, 0], "Ir from the precursor alone, if its residues can form solids, and its carbon graphite, with no barrier": [0, 0, 0.011, 0.15, 1.3, 10, 66], "C left in broken ligands by its first dose": [14, 14, 11, 8.3, 7.1, 7.4, 6.6], "at_150_°C_where_the_cycles_give_no_growth": {"left_on_each_nm2": {"CO*": 5.7, "O*": 4.0, "CH*": 1.5, "H*": 0.46}, "most_limiting_step": "CO* + O* → CO2*, in the dose and purge of H2O. Its barrier on the bare face is 1.42 eV. Made ten times faster both ways, it raises the growth a few cycles later from 0.11 to 0.22, the most of 25 tried that pile up no residue. Over the last 20 of 200 more cycles the mean growth is 0.22 with that haste, and 0.11 without."}}, "optB88-vdW": {"outcomes": {"50 to 125 °C": "no growth of Ir, with solid C favoured", "150 to 200 °C": "self-limited growth, with solid C favoured", "225 to 650 °C": "self-limited growth"}, "°C": [100, 150, 200, 250, 300, 350, 400], "Ir in a cycle": [0.016, 0.22, 0.77, 0.87, 0.77, 0.67, 0.67], "Ir from the precursor alone, with no sink for its carbon": [0, 0, 0, 0, 0, 0, 0], "Ir from the precursor alone, if its residues can form solids, and its carbon graphite, with no barrier": [0, 0, 0.055, 0.58, 4.2, 26, 120], "C left in broken ligands by its first dose": [14, 13, 12, 9.1, 7.1, 5.4, 4.2], "at_125_°C_where_the_cycles_give_no_growth": {"left_on_each_nm2": {"CO*": 4.3, "O*": 3.7, "CH*": 1.3, "CH3C(C)O*": 0.8}, "most_limiting_step": "CO* + O* → CO2*, in the dose and purge of H2O. Its barrier on the bare face is 1.30 eV. Made ten times faster both ways, it raises the growth a few cycles later from 0.071 to 0.13, the most of 28 tried that pile up no residue. Over the last 20 of 200 more cycles the mean growth is 0.12 with that haste, and 0.071 without."}}, "RPBE": {"outcomes": {"50 to 650 °C": "no growth of Ir"}, "°C": [100, 150, 200, 250, 300, 350, 400], "Ir in a cycle": [0, 0, 0, 0, 0, 0, 0], "Ir from the precursor alone, with no sink for its carbon": [0, 0, 0, 0, 0, 0, 0], "Ir from the precursor alone, if its residues can form solids, and its carbon graphite, with no barrier": [0, 0, 0, 0, 0, 0, 0], "C left in broken ligands by its first dose": [0, 0, 0, 0, 0, 0, 0], "at_400_°C_where_the_cycles_give_no_growth": {"left_on_each_nm2": {"O*": 3.9}}}, "rev-vdW-DF2, if every adsorbate crowds every other": {"50 to 225 °C": "no growth of Ir, with solid C favoured", "250 °C": "self-limited growth, with solid C favoured", "275 to 450 °C": "self-limited growth", "475 to 525 °C": "no growth of Ir", "550 to 650 °C": "self-limited growth"}}, "one_simulated_cycle": {"about": "Cycle 3 of rev-vdW-DF2's simulation at 325 °C, on each nm². Only the largest amounts are given.", "doses": [{"dose": "Ir(acac)3", "gases_given_off_less_taken_up": {"H2(g)": 4.7, "CO2(g)": 4.5, "H2O(g)": 1.1, "Ir(acac)3(g)": -0.64, "CO(g)": 0.34}, "left_after_its_purge": {"C*": 2.9, "CH*": 1.8, "O*": 0.19}}, {"dose": "H2O", "gases_given_off_less_taken_up": {"H2(g)": 17, "H2O(g)": -16, "CO2(g)": 4.7, "CO(g)": 0.027}, "left_after_its_purge": {"O*": 6.7}}]}, "simulated_window_up_to_400_°C": {"rev-vdW-DF2": "225 to 400 °C", "r²SCAN+rVV10": "225 to 400 °C", "optB88-vdW": "225 to 400 °C", "RPBE": "none", "agreement": "The functionals disagree on whether there is one.", "rev-vdW-DF2, if every adsorbate crowds every other": "275 to 400 °C", "what the precursor's own deposition leaves of each window if its carbon can also become graphite with no barrier": {"rev-vdW-DF2": "225 °C", "r²SCAN+rVV10": "225 to 250 °C", "optB88-vdW": "225 °C"}, "caveat": "Within rev-vdW-DF2's window, a long dose of the precursor by itself favours solid C. It might go on decomposing on that solid, which the model can't show, so a real window may end far lower.", "solids_within_a_cycle": "At 325 °C rev-vdW-DF2 favours solid C after Ir(acac)3, by 0.85 eV an atom. The model keeps such atoms on top, for another dose to remove, so a real film may be less pure, or that solid.", "self-limited growth, without the window's other conditions": {"rev-vdW-DF2": "150 to 400 °C", "r²SCAN+rVV10": "175 to 400 °C", "optB88-vdW": "150 to 400 °C", "RPBE": "none"}}}